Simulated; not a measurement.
{"formula": "AgNiF4", "space_group": "Cmmm", "property": "electric field gradients and quadrupole couplings", "method": {"name": "r²SCAN+U (U = 2.4 eV on Ni)", "program": "our DFT code", "known_error": "In our tests on 74 crystals, none a known magnet or with a U, 83 quadrupole couplings lay typically 10% from the measured ones, but small ones can be far off, and in four salts with nearly degenerate d orbitals Fe's Mössbauer splittings were mostly 1.6 to 3 times too large."}, "notes": ["The gradients are for atoms at rest. Vzz is the tensor's principal value of largest size. A coupling is the size of eQVzz/h, for the isotope's tabulated quadrupole moment Q (Stone, IAEA, INDC(NDS)-0833, 2021). A site's number counts its element's sites in the structure's order.", "The gradient at Ni is less sure than the known error says. In our repeats of gradients over 0.3 × 10²¹ V/m² that passed our other checks, our DFT code's and VASP's sizes differed by over a quarter at 17 of 48 sites of Ni and 12 of 44 of Ir, against 4% of all others.", "The gradients are those of the magnetic state, whose order, uneven filling of the orbitals or slight distortion can give a site a gradient or an asymmetry that the structure's symmetry forbids. Where it makes a site's atoms differ, the largest is given. An NQR line leaves out the hyperfine field of that order, which would split it.", "The remaining notes are on the crystal's structure and ground state.", "r²SCAN+U can choose the wrong magnetic order, or give one to a crystal that really has none."], "caution": "Some of these results are doubtful; see the notes after them.", "structure": {"cell": {"a": 6.764, "b": 7.072, "c": 3.21}, "sites": [["Ag", "2a", 0, 0, 0], ["Ni", "2c", 0.5, 0, 0.5], ["F", "4g", 0.3119, 0, 0], ["F", "4j", 0, 0.2279, 0.5]], "relaxed_in": "r²SCAN+U (U = 2.4 eV on Ni)", "starting_structure": "a calculated one from the Open Quantum Materials Database"}, "values": {"sites": {"Ag": {"Vzz_1e21_V_per_m2": 20.9, "asymmetry": 0.02}, "Ni": {"Vzz_1e21_V_per_m2": -6.03, "asymmetry": 0.15, "Vzz_axis": "along b (towards a neighbouring F)", "isotope": "61Ni", "quadrupole_coupling_size_MHz": 23.6, "highest_NQR_line_MHz": 11.9}, "F1": {"Vzz_1e21_V_per_m2": -11.9, "asymmetry": 0.71}, "F2": {"Vzz_1e21_V_per_m2": 10.9, "asymmetry": 0.73}}}, "ground_state": {"method": "r²SCAN+U", "program": "our DFT code", "energy_above_hull_meV_per_atom": 68, "magnetic_order": "ferrimagnetic"}, "notes_on_the_results": {"notes": ["By Löwdin's projections, Ni's d orbitals hold 8.15 electrons, and dxy + dx²−y² − (dxz + dyz)/2 − dz² is −0.02, with z along the axis of Vzz. These counts move charge from anions to cations, so they compare only between sites with like neighbours, and to about 0.03 electron. A positive imbalance makes Vzz more positive, but uneven p orbitals, which aren't counted, often outweigh it.", "At Ag, F1 and F2, a coarser mesh of k-points may change the gradient by up to a quarter, or by 0.04 × 10²¹ V/m² where it is small.", "The remaining notes are on the crystal's structure and ground state.", "Another structure of this formula, one from Alexandria in space group P2_1/c, lies 45 meV per atom below the crystal.", "The electrons with a U may settle in several states, and this is the lowest that a search found in this cell.", "The crystal comes out as a metal with its U, which suits insulators: a U favours moments, and an order of charges or orbitals that would open a gap can be missed."]}, "run_times": {"this_property": ["Our DFT code, r²SCAN+U single point with electric field gradients, 2 runs (6 atoms, spin-polarised): 36 s (2,420 k-points) and 62 s (4,896 k-points) on 16 vCPUs (Intel Xeon).", "Our DFT code, r²SCAN+U single point (6 atoms, 1,152 k-points, spin-polarised): 82 s on 4 vCPUs (Intel Xeon).", "Together these used 32 vCPU-minutes."]}}